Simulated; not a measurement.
{"formula": "CdZn2Te3", "space_group": "Cc", "property": "refractive index and optical absorption", "method": {"name": "r²SCAN+rVV10 by independent particles, moved to HSE06's gap, without excitons, local fields, phonons or spin–orbit coupling", "program": "dft", "known_error": "In our tests on 54 crystals with direct gaps over 1.2 eV, it missed the refractive index measured below the gap by 3% on average, while Abbe numbers were about a quarter too high, and absorption near the edge was often only half the measured."}, "notes": ["The onsets share the error of HSE06's gap. In our tests on 150 semiconductors to which it gave 1 to 4 eV, HSE06 missed the measured gap by 0.3 eV on average, and was up to about 1 eV too narrow in ionic ones.", "The remaining notes are on the crystal's structure and ground state.", "The gap in r²SCAN+rVV10 is typically 20 to 30% too narrow, by our tests.", "With spin–orbit coupling a gap in r²SCAN+rVV10 is usually too narrow, so it needn't be nearer the real one than the gap without."], "caution": "Some of these results are doubtful; see the notes after them.", "structure": {"cell": {"a": 7.614, "b": 13.23, "c": 7.596, "beta": 109.18}, "sites": [["Cd", "4a", 0, 0.086, 0], ["Zn", "4a", 0.0006, 0.4169, 0.0019], ["Zn", "4a", 0.0008, 0.2542, 0.5026], ["Te", "4a", 0.1092, 0.4183, 0.3699], ["Te", "4a", 0.133, 0.2598, 0.8716], ["Te", "4a", 0.1357, 0.0927, 0.3904]], "relaxed_in": "r²SCAN+rVV10", "starting_structure": "a calculated one from the Alexandria database"}, "values": {"refractive_index_at_long_wavelengths": 2.72, "electronic_permittivity": 7.4, "refractive_index_at_589_nm": 3.09, "refractive_index_at_589_nm_by_polarisation": {"at 11° from c": 3.08, "along b": 3.1, "at 30° from a": 3.1}, "birefringence_at_long_wavelengths": 0.011, "birefringence_at_589_nm": 0.018, "abbe_number": null, "onset_of_direct_absorption_at_1_per_μm_eV": 2.05, "onset_above_band_gap_eV": 0.04, "onset_of_direct_absorption_at_10_per_μm_eV": 3.12, "direct_absorption_at_589_nm_per_μm": 1.7, "efficiency_of_an_ideal_solar_cell_0.5_μm_thick_by_direct_absorption_percent": 20.7}, "ground_state": {"method": "r²SCAN+rVV10", "program": "dft", "energy_above_hull_meV_per_atom": 5, "magnetic_order": "none"}, "notes_on_the_results": {"notes": ["Every transition is moved up by 0.45 eV, which makes the least direct gap 2.01 eV, as in HSE06. That is also its band gap.", "The transition across r²SCAN+rVV10's least direct gap, at Γ, is allowed: its Kane energy 2|p|²/m is 13.86 eV, as a mean over polarisations. That is summed over the 3 transitions within about 0.03 eV of the lowest.", "The polarisations' onsets lie close together: their spread, from where one reaches 1 per μm to where all do, is 0.01 eV.", "Up to 9 eV, the mean ε₂, smoothed, has peaks of 19 at 5.3 eV and 9.3 at 6.6 eV.", "Light of 589 nm lies above the direct gap, so the index there is the real part of a complex one, which we haven't tested and which can change fast with the wavelength. The mean index rises by 0.2042 from 656 to 486 nm, for an Abbe number of 10.3, which doesn't count, since the crystal absorbs at or near those wavelengths.", "Sunlight (AM1.5G) offers 14.3 mA/cm² above the band gap of 2.01 eV, of which a film 500 nm thick on a mirror, with no reflection at its front, absorbs 13.2. With only the radiative loss of a perfect absorber with that gap, a film's efficiency would be 20.7%.", "Spin–orbit coupling, which is left out, narrows the least direct gap by 0.30 eV, and may move the onsets by as much. The absorption at 589 nm could then be much stronger."]}, "run_times": {"this_property": ["HSE06 single point (12 atoms, 3×3×3 k-mesh): 20 s on 16 vCPUs (AMD EPYC).", "r²SCAN+rVV10 single point with independent-particle optics, 2 runs (12 atoms, 60 k-points): 68 s (1 k-point for the optics, 23 empty bands) and 17 min (64 empty bands) on 4 vCPUs (AMD EPYC).", "Together these used 77 vCPU-minutes."]}}